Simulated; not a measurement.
{"formula": "AgHfF5", "space_group": "Immm", "property": "relaxed structure and formation energy", "method": {"name": "r²SCAN", "program": "dft", "known_error": "On oxides and halides in our tests, it missed measured formation enthalpies by 0.07 eV per atom and volumes by 1% on average. Its competing phases and elements may have used any of our builds. Put on one zero, their energies agreed within 0.13 meV per atom in nine of ten, but about one magnetic run in fifty ended in another state."}, "notes": ["A learned potential took the relaxation's first steps, and DFT finished it. No distortion of lower symmetry was looked for, except any that an order of spins or orbitals brings, so the crystal may be unstable against one.", "The values with spin–orbit coupling rest on a further run, with no atom moved. All the others leave it out.", "The hull is built from a list of measured and predicted phases of these elements, in the same method. Most of those were relaxed by a learned potential and then loosely by DFT, which in a few left the potential's cell as it was.", "In our tests the cohesive energies of 22 transition metals missed by 0.4 eV per atom on average, and a compound carries its elements' errors in proportion.", "A label such as F1 counts that element's sites, in the structure's order.", "The formation energy is relative to fcc Ag, hcp Hf and F₂ molecules.", "Our list of phases has no other structure of this formula, so none was compared.", "r²SCAN puts Cu's and Ag's filled d levels too high, so such a compound's gap is typically 1 to 2 eV too narrow, and can close."], "structure": {"cell": {"a": 4.124, "b": 6.981, "c": 8.601}, "sites": [["Ag", "2a", 0, 0, 0], ["Hf", "2c", 0.5, 0.5, 0], ["F", "2d", 0.5, 0, 0.5], ["F", "4h", 0, 0.284, 0.5], ["F", "4i", 0, 0, 0.2711]], "relaxed_in": "r²SCAN", "before_relaxation": {"source": "a calculated one from the Alexandria database", "space_group": "Immm", "cell": {"a": 4.141, "b": 7.243, "c": 8.655}, "sites": [["Ag", "2a", 0, 0, 0], ["Hf", "2c", 0.5, 0.5, 0], ["F", "2d", 0.5, 0, 0.5], ["F", "4h", 0, 0.2747, 0.5], ["F", "4i", 0, 0, 0.2716]]}}, "values": {"formation_energy_eV_per_atom": -3.185, "energy_above_hull_meV_per_atom": 86, "cohesive_energy_eV_per_atom": 5.13, "band_gap_eV": 3.31, "gap_is_direct": false, "least_direct_gap_eV": 3.68, "density_g_per_cm3": 5.11, "volume_Å3_per_atom": 17.69, "magnetic_order": "none", "formation_energy_with_spin_orbit_eV_per_atom": -3.181, "band_gap_with_spin_orbit_eV": 3.25, "least_direct_gap_with_spin_orbit_eV": 3.57, "dimensions_of_bonding": 3, "is_polar": false, "nearest_neighbours_Å": {"Hf–F": 1.97, "Ag–F": 2.33}, "neighbours": {"Ag": "6 F (2 at 2.33 and 4 at 2.55 Å) [AgF₆ octahedron, angles 72 to 108°]", "Hf": "6 F (2 at 1.97, 2 at 1.98 and 2 at 2.06 Å) [HfF₆ octahedron]", "F1": "2 Hf at 2.06 Å (180° apart)", "F2": "1 Hf at 1.98 Å and 2 Ag at 2.55 Å", "F3": "1 Hf at 1.97 Å and 1 Ag at 2.33 Å (Hf–F–Ag 180°)"}, "lowest_mixture_of_other_formulas": [{"formula": "Ag7Hf6F31", "space_group": "R-3", "share_of_atoms": 0.898, "formation_energy_eV_per_atom": -3.18, "structure_is_by_analogy": true}, {"formula": "HfF4", "space_group": "P4_2/m", "share_of_atoms": 0.102, "formation_energy_eV_per_atom": -4.076, "structure_is_by_analogy": true}], "energy_above_that_mixture_meV_per_atom": 86}, "notes_on_the_results": {"notes": ["Through its 6 F, Ag shares edges with 2 Ag, and corners with 6 Hf. Through its 6 F, Hf shares corners with 6 Ag and 2 Hf (Hf–F–Hf 180°).", "The HfF₄ in the mixture lies 6 meV per atom below a measured form, which is in space group C2/c (COD 1539700).", "The relaxed crystal is itself among the listed phases, one from Alexandria.", "No moments survive from a start with parallel spins.", "The band gap is indirect, from the zone-boundary point k = (0.5, 0, 0.5) to Γ. The least direct gap lies at Γ. Here k is in the reciprocal axes of the conventional cell."]}, "run_times": {"relaxation_and_ground_state": ["The learned potential PET-MAD, first guess at the structure, which DFT may not use (7 atoms): 11 s on 4 vCPUs (AMD EPYC).", "r²SCAN single point, 2 runs (7 atoms): 6 s (45 k-points) and 8 s (80 k-points, spin-polarised) on 4 vCPUs (AMD EPYC).", "r²SCAN relaxation (7 atoms, 80 k-points, 7 steps): 10 s on 4 vCPUs (AMD EPYC).", "r²SCAN relaxation (7 atoms, 360 k-points, 2 steps): 7 s on 16 vCPUs (AMD EPYC).", "r²SCAN single point with band energies, 2 runs (7 atoms, 80 k-points): 8 s (bands at 46 k-points) and 12 s (bands at 101 k-points) on 4 vCPUs (AMD EPYC).", "r²SCAN+SOC single point with band energies (7 atoms, 45 k-points, bands at 11 k-points): 11 s on 4 vCPUs (AMD EPYC).", "Together these used 6.3 vCPU-minutes."]}}